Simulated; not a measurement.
{"formula": "Sr3PaV2O9", "space_group": "P1", "property": "magnetic ground state among collinear orders", "method": {"name": "r²SCAN+U (U = 1 eV on V)", "program": "dft", "known_error": "On oxides and halides with a U in our tests, it told rightly whether a magnet has a net moment or is an antiferromagnet in 158 of 184, missed measured ordered moments by 0.3 μB on average, and gave an order to 10 of 11 that really have none."}, "notes": ["The moments are spins alone, and a site's is that within a sphere whose radius is about 0.4 of its atom's shortest bond.", "A label such as V4 counts that element's sites, in the structure's order.", "The values with spin–orbit coupling rest on a further run, with no atom moved and the spins started along c. All the others leave it out.", "Few compounds of Pa have been made, so a missing competing phase is likelier than usual.", "In our tests on oxides, the gap in r²SCAN with a U missed measured ones by 0.5 eV on average, and was about as often too wide as too narrow.", "With a U, an order of the d orbitals can distort a crystal far more than it really does."], "caution": "Some of these results are doubtful; see the notes after them.", "values": {"magnetic_order": "ferromagnetic", "kind_of_order_is_decided_in_this_method": true, "net_moment_μB_per_formula_unit": 3.0, "magnetisation_T": 0.18, "site_moments_μB": {"V4": 1.4, "V1": 1.39, "V2": 0.91, "V3": 0.9, "O7": -0.06, "O14": -0.06}, "with_spin_orbit": {"sizes_of_spin_moments_μB": {"V": {"from": 0.9, "to": 1.4}}, "net_spin_moment_μB_per_formula_unit": 3.0}, "without_it_on_the_same_k_points": {"sizes_of_spin_moments_μB": {"V": {"from": 0.9, "to": 1.4}}, "net_spin_moment_μB_per_formula_unit": 3.0}}, "structure": {"cell": {"a": 5.641, "b": 7.089, "c": 9.883, "alpha": 89.13, "beta": 89.97, "gamma": 89.87}, "sites": [["Sr", "1a", 0, 0, 0], ["Sr", "1a", 0.0018, 0.6939, 0.6642], ["Sr", "1a", 0.4866, 0.6972, 0.1606], ["Sr", "1a", 0.4936, 0.9989, 0.5], ["Sr", "1a", 0.5037, 0.303, 0.8371], ["Sr", "1a", 0.9957, 0.3009, 0.3367], ["Pa", "1a", 0.498, 0.4981, 0.4995], ["Pa", "1a", 0.9957, 0.4993, 0.9997], ["V", "1a", 0.4977, 0.1507, 0.1677], ["V", "1a", 0.498, 0.8508, 0.8308], ["V", "1a", 0.9927, 0.8479, 0.3316], ["V", "1a", 0.9959, 0.1493, 0.6678], ["O", "1a", 0.0014, 0.3124, 0.8304], ["O", "1a", 0.007, 0.9962, 0.5013], ["O", "1a", 0.1944, 0.3483, 0.5772], ["O", "1a", 0.2151, 0.7055, 0.9006], ["O", "1a", 0.2188, 0.0165, 0.238], ["O", "1a", 0.2757, 0.7032, 0.3943], ["O", "1a", 0.2927, 0.0102, 0.7439], ["O", "1a", 0.2988, 0.3536, 0.0752], ["O", "1a", 0.4965, 0.3096, 0.3308], ["O", "1a", 0.5006, 0.6868, 0.6677], ["O", "1a", 0.5066, 0.9969, 0.0005], ["O", "1a", 0.6867, 0.6483, 0.9189], ["O", "1a", 0.7086, 0.2913, 0.6012], ["O", "1a", 0.7298, 0.9693, 0.2698], ["O", "1a", 0.7812, 0.2912, 0.1031], ["O", "1a", 0.7839, 0.9755, 0.7655], ["O", "1a", 0.8056, 0.6462, 0.4253], ["O", "1a", 0.9908, 0.6863, 0.1687]], "relaxed_in": "r²SCAN+U (U = 1 eV on V)", "starting_structure": "a calculated one from the Alexandria database"}, "ground_state": {"method": "r²SCAN+U", "program": "dft", "energy_above_hull_meV_per_atom": 25}, "notes_on_the_results": {"notes": ["By their coarse meshes of k-points, the list's energies can be several meV off.", "The runs in the list of orders had another structure, spin state or filling of the orbitals than the ground state, so their energies don't measure the coupling of its spins.", "The crystal's relaxation began in space group P-3m1 with 15 atoms in the primitive cell, and didn't keep that symmetry.", "The pairs that O bridges at over 140° are V–O–V at 3.86 to 3.98 Å (162 to 177°).", "This is the lowest state found from 21 collinear starts. The list's distances and energies, per V, are from rougher runs with fewer k-points, on one structure from earlier in the search, far from the final one. With the two compared states relaxed and with the full k-points, the best other state (spins opposed in none of the pairs at 3.88 Å, half at 3.93 Å and 1/3 at 5.94 Å) lies 5.8 meV per V higher. The list leaves out further states, from +18.8 up. In the list, the states at 0, +7.6, +15.4 and +114 are metals.", "Parallel spins gain 75 meV per V by a distortion that changes the crystal's symmetry, to which an opposed order led, and the comparison allows for that.", "The electrons with a U may settle in several states, and this is the lowest that a search found in this cell. The orbitals with a U have less symmetry than the starting structure, and the atoms were free to follow. A run that starts from free atoms' orbitals, with high parallel spins, ends instead in a metal. That lies 11 meV per atom above the lowest state that a search of the orbitals finds, with both on a starting guess that a learned potential had relaxed and DFT hadn't."]}}